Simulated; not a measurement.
{"formula": "Ca2YTaO6", "space_group": "P2_1/c", "property": "orbital make-up of the electronic states", "method": {"name": "r²SCAN, with Löwdin's projections of the states", "program": "our DFT code", "known_error": "In our tests on 61 crystals, our DFT code and VASP agreed within 0.05 eV on a centre and 1 point on a share nine times in ten, but another choice of orbitals often changes a share by 10 to 60% of itself, and typically moves a centre by 0.1 eV, or by 0.3 for an early metal's d and 0.7 for a metal's p."}, "notes": ["Our DFT code projects the states on free atoms' orbitals, made orthogonal by Löwdin's method, and our own script averages over energy, so counts and shares are approximate.", "A shell's centre is the mean energy of the middle 80% of its filled states, over all its element's atoms, and its marks are the means around their 10% and 90% points. Its count includes its share of the bonds, so a formally empty shell has one too.", "What a shell has below the lowest energy that is counted, as in the 2s bands of N, O and F, is left out, so its count can be short.", "Energies are from the valence-band top, and states are counted down to −12 eV. A shell may have gaps between its marks, so its centre is a mean and needn't be a level. Weight in a distant band can pull a mark far out, and the centre too.", "The shares of the highest filled and the lowest empty state are means over any states that are degenerate with them. Those within 0.3 eV can differ, since a flatter band nearby can outweigh that state.", "The rest of the states lies in shells that aren't named, such as most elements' outer s, or in no orbital, as between the atoms. Most metals' empty p shells aren't projected on, so their neighbours' counts and shares take in part of that weight.", "The empty d shell of Ca is projected on for the shares, and not for the counts.", "The d shells of Ca and Y are wide enough to take in part of the neighbours' states, so their weight in the filled states can be too high.", "These states are calculated without spin–orbit coupling, which would split Ta 5d.", "The remaining notes are on the crystal's structure and ground state.", "In a wide-gap oxide of Ti, V, Nb, Ta, Mo or W, the gap in r²SCAN is typically 0 to 15% below the measured edge of absorption, by our tests."], "values": {"filled_shells": {"Y 4d": {"electrons_per_atom": 1.2, "centre_eV": -2.25, "lower_mark_eV": -3.6, "upper_mark_eV": -0.7}, "Ta 5d": {"electrons_per_atom": 2.3, "centre_eV": -3.16, "lower_mark_eV": -3.7, "upper_mark_eV": -2.2}, "O 2p": {"electrons_per_atom": 5.1, "centre_eV": -1.59, "lower_mark_eV": -3.4, "upper_mark_eV": -0.3}}, "shares_within_0.3_eV_of_the_valence_band_top_percent": {"O 2p": 95, "Ca 3d": 2, "Y 4d": 1, "the rest": 2}, "shares_within_0.3_eV_of_the_conduction_band_bottom_percent": {"Ta 5d": 60, "Y 4d": 22, "O 2p": 9, "Ca 3d": 6, "the rest": 2}, "shares_of_the_highest_filled_state_percent": {"O 2p": 96, "Ca 3d": 2, "the rest": 2}, "shares_of_the_lowest_empty_state_percent": {"Ta 5d": 59, "Y 4d": 27, "O 2p": 7, "Ca 3d": 5, "the rest": 2}}, "structure": {"cell": {"a": 5.585, "b": 5.814, "c": 9.792, "beta": 124.7}, "sites": [["Ca", "4e", 0.2613, 0.0537, 0.7465], ["Y", "2a", 0, 0, 0], ["Ta", "2d", 0.5, 0, 0.5], ["O", "4e", 0.1539, 0.0486, 0.2668], ["O", "4e", 0.2651, 0.6835, 0.0544], ["O", "4e", 0.3876, 0.215, 0.0659]], "relaxed_in": "r²SCAN", "starting_structure": "a calculated one from the Alexandria database"}, "ground_state": {"method": "r²SCAN", "program": "our DFT code", "energy_above_hull_meV_per_atom": 2, "magnetic_order": "none"}, "run_times": {"this_property": ["Our DFT code, r²SCAN single point with density of states, 2 runs (20 atoms, 75 k-points, 700-point k-mesh for the density of states): 31 to 33 s each on 16 vCPUs (AMD EPYC).", "Of these, the runs added for the analysis of the shells (methods run: r²SCAN) used 8.8 vCPU-minutes.", "Of these, the runs added for the analysis of the band edges (methods run: r²SCAN) used 8.3 vCPU-minutes.", "A calculation may also rest on runs that weren't added for it."]}}